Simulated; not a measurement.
{"formula": "Zr2TaCo2", "space_group": "Immm", "property": "relaxed structure and formation energy", "method": {"name": "r²SCAN", "program": "dft", "known_error": "On alloys and other crystals with few anions or none in our tests, it missed measured formation enthalpies by 0.05 eV per atom and volumes by 1.5% on average. Its competing phases and elements may have used any of our builds. Put on one zero, their energies agreed within 0.13 meV per atom in nine of ten, but about one magnetic run in fifty ended in another state."}, "notes": ["A learned potential took the relaxation's first steps, and DFT finished it. No distortion of lower symmetry was looked for, except any that an order of spins or orbitals brings, so the crystal may be unstable against one.", "The values with spin–orbit coupling rest on a further run, with no atom moved. All the others leave it out.", "The hull is built from a list of measured and predicted phases of these elements, in the same method. Most of those were relaxed by a learned potential and then loosely by DFT, which in a few left the potential's cell as it was.", "In our tests the cohesive energies of 22 transition metals missed by 0.4 eV per atom on average, and a compound carries its elements' errors in proportion.", "The states at the Fermi level are averaged over about 0.1 eV.", "The formation energy is relative to ω-Zr (lower in r²SCAN than its usual form), bcc Ta and ferromagnetic fcc Co (lower in r²SCAN than its usual form).", "Our list of phases has no other structure of this formula, so none was compared.", "r²SCAN puts the magnetic metals Cr, Fe and Co too low in energy beside many of their compounds, so one that has been made can seem unstable, most of all where that element is among its competing phases. In our tests, the formation energies of CoSb, Co₂P, Zr₂Co, HfCo₂, FeGe, FeSi and Cr₃Si lay about 0.1 to 0.2 eV per atom above measured ones, but those of Pt's alloys with Cr or Fe (CrPt₃, FePt, FePt₃ and Fe₃Pt) lay about as far below."], "structure": {"cell": {"a": 3.839, "b": 5.311, "c": 8.263}, "sites": [["Zr", "4i", 0, 0, 0.2984], ["Ta", "2b", 0, 0.5, 0.5], ["Co", "4g", 0, 0.2705, 0]], "relaxed_in": "r²SCAN", "before_relaxation": {"source": "a calculated one from the Alexandria database", "space_group": "Immm", "cell": {"a": 3.865, "b": 5.326, "c": 8.324}, "sites": [["Zr", "4i", 0, 0, 0.2981], ["Ta", "2b", 0, 0.5, 0.5], ["Co", "4g", 0, 0.2723, 0]]}}, "values": {"formation_energy_eV_per_atom": -0.151, "energy_above_hull_meV_per_atom": 105, "cohesive_energy_eV_per_atom": 5.91, "band_gap_eV": 0.0, "states_at_fermi_level_per_eV_per_atom": 0.83, "unenhanced_sommerfeld_coefficient_mJ_per_K2_per_mol_of_atoms": 1.96, "density_g_per_cm3": 9.49, "volume_Å3_per_atom": 16.85, "magnetic_order": "none", "formation_energy_with_spin_orbit_eV_per_atom": -0.159, "band_gap_with_spin_orbit_eV": 0.0, "states_at_fermi_level_with_spin_orbit_per_eV_per_atom": 0.8, "dimensions_of_bonding": 3, "is_polar": false, "nearest_neighbours_Å": {"Ta–Co": 2.4, "Zr–Co": 2.82}, "neighbours": {"Zr": "6 Co (4 at 2.82 and 2 at 2.85 Å), 4 Ta (2 at 3.12 and 2 at 3.13 Å) and 5 Zr (1 at 3.33 and 4 at 3.37 Å)", "Ta": "4 Co at 2.40 Å and 8 Zr (4 at 3.12 and 4 at 3.13 Å) [icosahedron]", "Co": "2 Ta at 2.40 Å, 2 Co at 2.44 and 2.87 Å and 6 Zr (4 at 2.82 and 2 at 2.85 Å)"}, "shortest_distances_of_other_pairs_Å": {"Ta–Ta": 3.84}, "lowest_mixture_of_other_formulas": [{"formula": "ZrCo", "space_group": "Pm-3m", "share_of_atoms": 0.8, "formation_energy_eV_per_atom": -0.318, "structure_is_from": "the Materials Project"}, {"formula": "Ta", "space_group": "P-42_1m", "share_of_atoms": 0.2, "formation_energy_eV_per_atom": -0.01, "lies_below_the_elements_reference": true, "structure_is_from": "the Materials Project"}], "energy_above_that_mixture_meV_per_atom": 105}, "notes_on_the_results": {"notes": ["The relaxed crystal is itself among the listed phases, one from Alexandria.", "No lower state came from starting with parallel or opposed spins."]}, "run_times": {"relaxation_and_ground_state": ["The learned potential PET-OMat, first guess at the structure, which DFT may not use (5 atoms): 12 s on 4 vCPUs (AMD EPYC).", "r²SCAN single point, 9 runs: from 5 s (5 atoms, 120 k-points, spin-polarised) to 53 s (10 atoms, 288 k-points, spin-polarised, light settings) on 4 vCPUs, summing to 2.6 min.", "r²SCAN relaxation (5 atoms, 480 k-points, 6 steps): 12 s on 4 vCPUs (Intel Xeon 6975P-C).", "r²SCAN single point, 3 runs (light settings): from 7 s (5 atoms, 540 k-points) to 51 s (10 atoms, 270 k-points, spin-polarised) on 4 vCPUs, summing to 81 s.", "r²SCAN single point with band energies (5 atoms, 576 k-points, bands at 408 k-points): 15 s on 4 vCPUs (Intel Xeon 6975P-C).", "r²SCAN single point with density of states (5 atoms, 288 k-points, 2,304-point k-mesh for the density of states): 10 s on 4 vCPUs (AMD EPYC).", "r²SCAN+SOC single point with density of states (5 atoms, 288 k-points, 2,304-point k-mesh for the density of states): 27 s on 4 vCPUs (AMD EPYC 9R45).", "Together these used 21 vCPU-minutes."]}}